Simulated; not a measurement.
{"material": "amorphous Al₀.₅Pr₀.₅O₁.₂₉N₀.₁₄ on 4H-SiC", "family": "amorphous insulators on GaN and silicon carbide", "design": {"channel": "4H-SiC", "host": "Al", "guest": "Pr", "share": 0.5, "nitrogen": 0.1}, "what": "one cell of amorphous Al₀.₅Pr₀.₅O₁.₂₉N₀.₁₄", "formula": "Al22Pr22N6O57", "method": "Quenched from the melt with the learned potential PET-MAD, which also gave the vibrations, and relaxed with its cell in r²SCAN (our DFT code). The gap with vibrations is from one snapshot, so its difference from the gap at rest is noisy. A gap is at Γ. It passes over one filled level for every 20 anions, and up to as many empty ones that are spread over fewer than ten atoms. The optical permittivity is from r²SCAN in VASP.", "check_against_measurements": {"summary": "Barriers for holes were compared with 18 photoemission values from three groups, mostly of simple oxides on GaN. A change of insulator within one group's values was 0.63 eV off, against 1.03 eV for predicting no change, but among the metal oxides alone it was hardly better than predicting no change. Barriers for electrons failed the same check (1.6 eV off, no better than no change), and oxynitrides, the interface's own dipole and the other properties are unchecked.", "properties": {"barrier for holes": {"bar": "missed, with an error in a change of 0.63 eV, where 0.5 was allowed and predicting no change gives 1.03", "least_change_taken_as_resolved": "0.65 eV"}}, "failed": {"barrier for electrons": "an error in a change of 1.63 eV, against a bar of 0.50 and 1.60 for predicting no change"}}, "known_limit": "Against 12 measured cases on GaN and SiC, ten of this method's conduction edges were within about 0.8 eV, as often high as low. MgO's was about 3 eV too low, and that of an oxide of Al and Ti 1.5 eV too high. So a change in the barrier for electrons between insulators was no better than predicting none. Where our DFT code holds a lanthanide's 4f shell in the core, it uses pslibrary's PAW files with an added f projector. That projector was set by agreement with VASP, so a repeat in VASP isn't wholly independent.", "caveats": ["The learned potential treated Pr as La. DFT has Pr with its 4f shell in the core, so the edges leave out any 4f levels.", "By our own rule, a cell is partly crystallised if its cations' strongest Bragg peak is over half a perfect crystal's. Glassy ones have 0.15 to 0.4 of it, and some lie between.", "The hybrid's gaps of these glasses can miss those of real films by about 2 eV either way. Silica's is 9.9 eV against a measured 8.9 (Afanas'ev and Stesmans, 2000), and MgO's barriers on GaN are 2.3 eV for holes and 0.1 for electrons, against a measured 1.2 and 2.8 (Supardan and colleagues, 2019)."], "quench_ps": 13.8, "partly_crystallised": false, "density_g_cm3": 5.027, "optical_permittivity_zz": 3.701, "gap_ev": {"r2scan": 3.389, "hse06": 4.237, "dielectric_dependent_pbe0": 5.134, "dielectric_dependent_pbe0_with_vibrations": 5.008}, "cations": {"Al": {"anions_around": 4.091, "median_bond_angstrom": 1.787}, "Pr": {"anions_around": 6.955, "median_bond_angstrom": 2.478}}, "largest_force_left_ev_angstrom": 0.023, "structure_from_learned_potential": {"lattice_angstrom": [[11.653, 0.0, 0.0], [0.0, 11.653, 0.0], [0.0, 0.0, 11.653]], "sites_fractional": [["Al", 0.9012, 0.7544, 0.9223], ["O", 0.3902, 0.0445, 0.4793], ["O", 0.5619, 0.2707, 0.0404], ["Al", 0.1042, 0.3047, 0.8883], ["Pr", 0.3149, 0.835, 0.8671], ["O", 0.6161, 0.4947, 0.3931], ["O", 0.0982, 0.6745, 0.5843], ["Pr", 0.5346, 0.1337, 0.6312], ["O", 0.8617, 0.5514, 0.2641], ["O", 0.7741, 0.0186, 0.701], ["O", 0.6855, 0.8498, 0.1189], ["O", 0.7601, 0.6385, 0.5313], ["O", 0.0161, 0.3222, 0.7683], ["O", 0.2949, 0.3514, 0.4385], ["Pr", 0.8717, 0.8259, 0.2362], ["Al", 0.6746, 0.2103, 0.3964], ["Pr", 0.5716, 0.3867, 0.2016], ["O", 0.1598, 0.9975, 0.8611], ["Al", 0.6284, 0.6387, 0.4506], ["Pr", 0.9268, 0.7747, 0.5609], ["O", 0.276, 0.087, 0.1648], ["Al", 0.0717, 0.0339, 0.5871], ["Al", 0.8893, 0.2036, 0.0267], ["Pr", 0.3464, 0.45, 0.8176], ["O", 0.1546, 0.4492, 0.9103], ["O", 0.2975, 0.6598, 0.1888], ["O", 0.9417, 0.4424, 0.6001], ["Pr", 0.1863, 0.8155, 0.3211], ["N", 0.9698, 0.1441, 0.5586], ["O", 0.2098, 0.0935, 0.6398], ["O", 0.6802, 0.9683, 0.296], ["O", 0.8898, 0.7066, 0.748], ["Al", 0.2791, 0.9614, 0.5529], ["Al", 0.7074, 0.9566, 0.4438], ["O", 0.5835, 0.1482, 0.8179], ["Pr", 0.1458, 0.6359, 0.0194], ["O", 0.8135, 0.334, 0.0378], ["N", 0.4729, 0.0429, 0.0345], ["O", 0.5528, 0.5253, 0.8429], ["Pr", 0.8214, 0.4551, 0.4384], ["Al", 0.5166, 0.569, 0.9865], ["O", 0.7759, 0.2615, 0.6732], ["Al", 0.3743, 0.9774, 0.1315], ["Al", 0.0474, 0.8999, 0.8129], ["Pr", 0.3713, 0.2274, 0.0352], ["Pr", 0.7042, 0.6203, 0.7413], ["O", 0.6103, 0.1991, 0.2631], ["Al", 0.7894, 0.9996, 0.8488], ["N", 0.9149, 0.914, 0.8963], ["O", 0.6357, 0.7328, 0.3344], ["Pr", 0.8329, 0.527, 0.0599], ["Al", 0.6031, 0.8462, 0.2453], ["Al", 0.1495, 0.5581, 0.5067], ["O", 0.2391, 0.2334, 0.8521], ["Al", 0.0061, 0.5737, 0.2923], ["O", 0.8492, 0.9075, 0.4352], ["O", 0.3923, 0.0354, 0.8034], ["O", 0.0454, 0.9357, 0.248], ["O", 0.7218, 0.1007, 0.4944], ["O", 0.8048, 0.4589, 0.7989], ["O", 0.2991, 0.8725, 0.6734], ["O", 0.1481, 0.9678, 0.4708], ["O", 0.5279, 0.6274, 0.5667], ["O", 0.0361, 0.2169, 0.9889], ["N", 0.4938, 0.7276, 0.0125], ["O", 0.1125, 0.2198, 0.3653], ["O", 0.0154, 0.7141, 0.3461], ["O", 0.2073, 0.4791, 0.6263], ["O", 0.0282, 0.9172, 0.6671], ["Pr", 0.9519, 0.1119, 0.3425], ["O", 0.3964, 0.4764, 0.0136], ["Pr", 0.3406, 0.6933, 0.6026], ["Pr", 0.3002, 0.1774, 0.3445], ["Pr", 0.0528, 0.0032, 0.0598], ["O", 0.8065, 0.2758, 0.3707], ["O", 0.3767, 0.3203, 0.2129], ["Pr", 0.6681, 0.3142, 0.878], ["Pr", 0.4587, 0.422, 0.525], ["O", 0.3118, 0.6453, 0.7998], ["O", 0.0857, 0.5318, 0.1735], ["O", 0.5759, 0.9105, 0.4973], ["O", 0.1154, 0.7717, 0.8634], ["O", 0.6341, 0.5192, 0.0701], ["O", 0.7479, 0.7101, 0.934], ["O", 0.2869, 0.8594, 0.0789], ["Al", 0.4529, 0.9159, 0.4119], ["Al", 0.2509, 0.0946, 0.7883], ["O", 0.3342, 0.8377, 0.4597], ["O", 0.456, 0.3205, 0.6896], ["Pr", 0.2588, 0.4764, 0.2684], ["N", 0.8899, 0.0957, 0.1426], ["Al", 0.3955, 0.7587, 0.1341], ["O", 0.9628, 0.7671, 0.0755], ["Al", 0.6357, 0.8003, 0.9867], ["Al", 0.8254, 0.129, 0.6147], ["Pr", 0.1096, 0.3029, 0.5529], ["Al", 0.8816, 0.3602, 0.7124], ["N", 0.4463, 0.8818, 0.2471], ["O", 0.2674, 0.6048, 0.4261], ["O", 0.561, 0.263, 0.4796], ["O", 0.7908, 0.1343, 0.9265], ["Al", 0.5214, 0.0339, 0.8896], ["O", 0.6414, 0.9293, 0.8936], ["O", 0.965, 0.6052, 0.9354], ["Pr", 0.0436, 0.5654, 0.7557], ["Pr", 0.6737, 0.0839, 0.1179], ["O", 0.0629, 0.4853, 0.4048]]}, "structure_after_r2scan": {"lattice_angstrom": [[11.03, 0.065, -0.151], [0.065, 11.792, 0.068], [-0.151, 0.068, 11.913]], "sites_fractional": [["Al", 0.9046, 0.7508, 0.9195], ["O", 0.3939, 0.0398, 0.4824], ["O", 0.5833, 0.2748, 0.0567], ["Al", 0.1077, 0.295, 0.88], ["Pr", 0.3167, 0.8376, 0.867], ["O", 0.6076, 0.5053, 0.3999], ["O", 0.1021, 0.6516, 0.5841], ["Pr", 0.5394, 0.1558, 0.65], ["O", 0.854, 0.5414, 0.26], ["O", 0.7534, 0.0351, 0.713], ["O", 0.6806, 0.8507, 0.1184], ["O", 0.7724, 0.6366, 0.5299], ["O", 0.0097, 0.3015, 0.7638], ["O", 0.2897, 0.3635, 0.4265], ["Pr", 0.8703, 0.8133, 0.2392], ["Al", 0.6444, 0.2004, 0.3962], ["Pr", 0.6068, 0.3845, 0.2146], ["O", 0.1621, 0.0017, 0.8625], ["Al", 0.6304, 0.6482, 0.4526], ["Pr", 0.9382, 0.772, 0.564], ["O", 0.2788, 0.1062, 0.1721], ["Al", 0.0612, 0.0291, 0.5945], ["Al", 0.8988, 0.2157, 0.033], ["Pr", 0.3499, 0.4508, 0.8086], ["O", 0.151, 0.4399, 0.8913], ["O", 0.2926, 0.6744, 0.1843], ["O", 0.9505, 0.4162, 0.5867], ["Pr", 0.1946, 0.8023, 0.3175], ["N", 0.9603, 0.1429, 0.5547], ["O", 0.208, 0.0926, 0.6411], ["O", 0.6975, 0.9613, 0.2924], ["O", 0.8888, 0.7095, 0.746], ["Al", 0.277, 0.959, 0.5522], ["Al", 0.7146, 0.9544, 0.4392], ["O", 0.5642, 0.175, 0.8415], ["Pr", 0.1641, 0.6114, 0.0039], ["O", 0.8333, 0.3527, 0.0283], ["N", 0.469, 0.0517, 0.0361], ["O", 0.5571, 0.5193, 0.8605], ["Pr", 0.8223, 0.4561, 0.4347], ["Al", 0.5064, 0.5765, 0.9927], ["O", 0.7521, 0.2567, 0.6587], ["Al", 0.3707, 0.9911, 0.1363], ["Al", 0.0442, 0.9037, 0.8224], ["Pr", 0.3795, 0.2379, 0.0443], ["Pr", 0.6974, 0.6221, 0.7368], ["O", 0.566, 0.1641, 0.2735], ["Al", 0.7868, 0.0097, 0.8578], ["N", 0.9119, 0.9154, 0.9084], ["O", 0.6512, 0.7291, 0.3277], ["Pr", 0.834, 0.5474, 0.0619], ["Al", 0.6045, 0.8457, 0.2472], ["Al", 0.1584, 0.5402, 0.5021], ["O", 0.2539, 0.2312, 0.8494], ["Al", 0.0071, 0.5653, 0.2853], ["O", 0.8651, 0.9112, 0.4418], ["O", 0.4012, 0.0285, 0.7941], ["O", 0.0487, 0.9241, 0.2393], ["O", 0.7059, 0.0959, 0.4925], ["O", 0.8085, 0.4566, 0.7664], ["O", 0.2958, 0.8718, 0.6731], ["O", 0.1296, 0.9521, 0.4837], ["O", 0.5325, 0.6341, 0.575], ["O", 0.0523, 0.2136, 0.9898], ["N", 0.4816, 0.7373, 0.0051], ["O", 0.1381, 0.1901, 0.3822], ["O", 0.0179, 0.7018, 0.3427], ["O", 0.2272, 0.4664, 0.623], ["O", 0.0148, 0.92, 0.6802], ["Pr", 0.976, 0.0846, 0.3449], ["O", 0.3672, 0.4998, 0.0076], ["Pr", 0.3293, 0.696, 0.6081], ["Pr", 0.346, 0.1931, 0.3457], ["Pr", 0.0609, 0.0097, 0.0595], ["O", 0.7537, 0.2943, 0.3515], ["O", 0.3976, 0.3435, 0.2122], ["Pr", 0.6755, 0.3281, 0.8878], ["Pr", 0.4531, 0.4349, 0.5225], ["O", 0.3085, 0.6463, 0.7982], ["O", 0.0876, 0.527, 0.1672], ["O", 0.5882, 0.8842, 0.4836], ["O", 0.114, 0.7787, 0.8832], ["O", 0.6233, 0.5309, 0.0874], ["O", 0.7383, 0.7125, 0.9238], ["O", 0.2781, 0.8801, 0.0776], ["Al", 0.4529, 0.9144, 0.413], ["Al", 0.2554, 0.0937, 0.7873], ["O", 0.3321, 0.8371, 0.4627], ["O", 0.4729, 0.3397, 0.6899], ["Pr", 0.2715, 0.4871, 0.2638], ["N", 0.899, 0.1127, 0.1511], ["Al", 0.3886, 0.7746, 0.1275], ["O", 0.9338, 0.7378, 0.0776], ["Al", 0.633, 0.8075, 0.9845], ["Al", 0.8135, 0.1244, 0.6112], ["Pr", 0.1206, 0.2853, 0.5473], ["Al", 0.8753, 0.3421, 0.693], ["N", 0.4408, 0.8855, 0.2491], ["O", 0.278, 0.6024, 0.4279], ["O", 0.5269, 0.2588, 0.4733], ["O", 0.7962, 0.1432, 0.9335], ["Al", 0.5192, 0.0461, 0.8959], ["O", 0.6404, 0.941, 0.9012], ["O", 0.9674, 0.5996, 0.9226], ["Pr", 0.0262, 0.5417, 0.7472], ["Pr", 0.6769, 0.0838, 0.1262], ["O", 0.0623, 0.4781, 0.3986]]}, "run_times": ["r²SCAN and HSE06 on the channel's crystal in our DFT code (8 atoms): 8 s on 16 vCPUs (Intel Xeon).", "melt, quench and vibrations of the glass with PET-MAD, 6 runs (107 atoms): 2,392 to 2,461 s each on 4 vCPUs (AMD EPYC).", "r²SCAN relaxation of the glass in our DFT code, 6 runs (107 atoms): 194 to 484 s each on 16 vCPUs (AMD EPYC, Intel Xeon).", "levels of the glass in our DFT code, once with HSE06 and twice with dielectric-dependent PBE0, 6 runs (107 atoms): 194 to 352 s each on 16 vCPUs (AMD EPYC).", "melt and quench of the insulator on the channel with PET-MAD, 10 runs (281 atoms): 1,288 to 14,490 s each on 16 vCPUs (AMD EPYC).", "r²SCAN relaxation of the stack in our DFT code, 10 runs (377 atoms): 204 to 873 s each on 16 vCPUs (AMD EPYC, Intel Xeon)."]}